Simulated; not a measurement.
{"title": "the dangling bond of (*Si)₂(*SiH)Si• taking Cl from CCl₄, on Si(100)-(2×1), with one H on each dimer atom", "sort": "a dangling bond's halogenation", "process": "chemical etching, by neutral molecules or atoms in a vacuum, with no ions, light or solvent", "equation": "(*Si)₂(*SiH)Si• + CCl₄(g) → (*Si)₂(*SiH)SiCl + CCl₃(g)", "notation": "A star marks an atom that is bound to the rest of the solid, a dot a dangling bond, and (g) one molecule or atom in the gas.", "surface": "Si(100)-(2×1), with one H on each dimer atom. On the reacting Si atom, H was taken off, which leaves a dangling bond.", "molecules": ["CCl₄, carbon tetrachloride"], "series": [{"series": "A dangling bond takes a halogen from a molecule (the surface: Si(100)-(2×1), with one H on each dimer atom; the site: 1; the atom's end groups: none; the atom's bonds to the solid: 3)", "what_changes": "the etchant", "here": "CCl₄"}, {"series": "A dangling bond takes a halogen from a molecule (the etchant: CCl₄; the atom's end groups: none; the atom's bonds to the solid: 3)", "what_changes": "the surface and its site", "here": "Si(100)-(2×1), with one H on each dimer atom; site 1; (*Si)₂(*SiH)Si"}], "method": {"slab": "The slab was cut from the bulk crystal, with 7 atomic layers and an H-capped back. The lowest 2 layers and their H are held. For this record DFT relaxed all but the 32 held atoms of the slab's 79 (Si₅₆H₂₃), in a periodic cell of 10.87 by 10.87 Å at 90° (1.18 nm²) that is 27.5 Å high. The cell's sides and the held atoms' places were set beforehand, with our DFT code, another plane-wave PAW code.", "dft": "Plane-wave PAW DFT in VASP 6.6.1, with a cutoff of 500 eV, a 2×2 mesh of k-points shifted from Γ by 0.5 and 0.5 of a step, Gaussian smearing of 0.01 eV and a dipole correction. Each gas is one molecule in a box, at the same cutoff. The PAW datasets are VASP's C_GW_new, Cl_h, H_GW and Si, whose projectors are applied in real space on slabs. Structures were converged on r²SCAN+rVV10's own forces, to 0.03 eV/Å unless a doubt says otherwise, by our optimiser, in which a learned potential only chooses the next point. Each energy is then a single point from a fresh start, with its total moment held at a whole number. Where a closed shell on a slab had orbitals that polarise easily, or a narrow gap, a start with opposed moments was tried too, and a triplet if that won, if the gap was narrow or, in r²SCAN+rVV10, if one atom had filled and empty levels close together. A molecule with a small gap was tried at other total moments. Other methods began from r²SCAN+rVV10's moments, and on a slab kept an open shell's total. The lowest state is given, and that search can miss a lower one. The values in HSE06-D3(BJ), rev-vdW-DF2 and RPBE are such single points on r²SCAN+rVV10's structures, and not those methods' own minima or saddles. RPBE has no dispersion term, so can put a state that dispersion binds, as it does a large adsorbed molecule, far too high. Short launches in RPBE start each run, seed its spins, and print the charges of r²SCAN+rVV10's orbitals, which they then hold still. Their energies and forces, of which VASP can warn, aren't used. HSE06's exact exchange is on VASP's coarser grid (PRECFOCK = Fast), which by an estimate puts about 1% of such cases off by 0.02 to 0.05 eV, or over 10% of a small value.", "search": "Paths were searched with the potential PET-MAD (PET-MAD-S 1.6, learned from r²SCAN without spin), with D3(BJ) added. From 1 choice of reacting atoms it relaxed 112 poses with the bonds half made, tried to climb from 20 of them to saddles, and drove the bonds from 10 other starts, and found 10 paths, repeats included. 2 of the lowest paths were then tried in DFT. The record gives one that runs downhill from the gas if there is one, and otherwise the lowest, preferring those without side reactions. A lower path, or another reaction altogether, may exist. Any barrier between the gas and the path's start wasn't searched for in DFT. Beside those counts, a second search from 40 new starts, with another learned potential, offered DFT one further path. The path that is given came from it. The lowest product was also sought by a second search, from new starts.", "clusters": "A value “on a cluster” is the slab's in HSE06-D3(BJ), plus the named method's less HSE06-D3(BJ)'s on CH9Cl4Si4, which is cut from each structure around the reacting atoms, with H on its 8 cut bonds. A gas is its own cluster. Those runs are PySCF's, all-electron and scalar-relativistic (X2C), with density fitting and no counterpoise correction. The functionals are in x2c-TZVPPall with added diffuse functions, and the VV10 and rVV10 terms are evaluated on densities that were converged without them. Whatever the cluster leaves out, such as most of a molecule's binding by dispersion, stays the hybrid's. As a test of the cut, the change from r²SCAN+rVV10 to HSE06-D3(BJ) in the reaction energy differs by 0.04 eV between cluster and slab, or 3% of that value. In six steps of deposition, ωB97M-V's values on a cluster lay a mean 0.07 eV (6%) from its values on the whole slab in our DFT code, mostly binding more, and 0.19 eV (25%) for one adsorption.", "zero_point_terms": "They are harmonic, from the vibrations of 10 atoms at and around the reacting bonds, with all the others held. DFT's are from central differences of 0.03 Å, which soften the turning of an X–H, so that a free H₂'s or HF's reads up to about 200i cm⁻¹. "}, "known_errors": ["For five abstractions of H from silanes and germane by H or Br atoms in the gas, whose measured activation energies are 0.03 to 0.22 eV, r²SCAN+rVV10 and HSE06-D3(BJ) gave no barrier, and CCSD(T) on r²SCAN+rVV10's paths was 67% too low, so all missed our mark. These checks, and any counts of repeated searches, are from calculations in our DFT code, another code. The quickest 26 of 28 steps that were searched afresh in both codes had the same sort of outcome, though in one a search found only a part of the path. Their r²SCAN+rVV10 barriers and other energies differed by a mean 0.018 eV (under 2%), and by at most 0.05 eV but for two reaction energies (0.13 and 0.28 eV), whose searches probably found different products. The other 2 weren't compared.", "In a random 44 steps with a whole barrier, a harder search from another seed moved that by a mean 0.04 eV (3%), and lowered no highest saddle by over 0.05 eV, but in two it found only a barrier 0.3 or 0.5 eV (5 or 48%) higher. Of eight with a partial or stray path, it lowered one by 1.05 eV (75% of those barriers' mean). Of 11 with no barrier, it gave a saddle in one. ", "Energies are electronic ones, extrapolated to no smearing, with no zero-point, thermal or entropy terms and no spin–orbit coupling. They hold for this slab and coverage, and the slab's size wasn't varied for this case."], "doubts": ["Semilocal DFT spreads an unpaired electron too widely, which usually lowers a radical's barriers, and can remove them.", "This is the flat monohydride, whereas a wafer that was last cleaned in HF is rougher and richer in H."], "reacting_bonds": {"mechanism_searched": "The reacting Si atom takes Cl from the molecule, whose rest leaves as a radical.", "site_and_mechanism": "directly", "bonds_to_form": ["Si49–Cl81"], "bonds_to_break": ["Cl81–C80"]}, "outcome": "No barrier was found along this path. DFT followed it downhill to the reacted state. It starts 0.24 eV below the reactants apart, with the gas's nearest atom 3.4 Å from one of the surface's. The gas can also stay whole, as the adsorbed complex, and the barrier from that is unknown. The step's largest rise is from the path's end to the products apart.", "values": [{"quantity": "barrier from the path's start to its end", "definition": "No saddle was found, in r²SCAN+rVV10. The other methods didn't test that.", "eV": {"r²SCAN+rVV10": 0.0}}, {"quantity": "largest rise", "definition": "Each method's own largest rise from one state to a later one, between the reactants and the products, among the states that it calculated. In r²SCAN+rVV10 it's from the path's end to the products apart.", "eV": {"r²SCAN+rVV10": 0.21, "HSE06-D3(BJ)": 0.26, "rev-vdW-DF2": 0.22, "RPBE": 0.0, "ωB97M-V on a cluster": 0.26}, "agreement": "The slab's 3 methods with dispersion span 0.05 eV, or 24% of r²SCAN+rVV10's value.", "zero_point_term_to_add_eV": {"r²SCAN+rVV10": -0.01}}, {"quantity": "adsorption energy", "definition": "The energy of the adsorbed complex less that of the reactants apart. It's negative where the gas binds, before it reacts. Only places near the reacting sites were searched.", "eV": {"r²SCAN+rVV10": -0.36, "HSE06-D3(BJ)": -0.46, "rev-vdW-DF2": -0.39, "RPBE": 0.26, "ωB97M-V on a cluster": -0.42}, "agreement": "The slab's 3 methods with dispersion agree on the sign, and span 0.10 eV, or 28% of r²SCAN+rVV10's value. RPBE, without dispersion, has the opposite sign to r²SCAN+rVV10.", "zero_point_term_to_add_eV": {"r²SCAN+rVV10": 0.01}}, {"quantity": "reaction energy", "definition": "The energy of the products apart less that of the reactants apart. It's negative where the step releases energy. The surface after was relaxed from this path's end, and may not be in its lowest form.", "eV": {"r²SCAN+rVV10": -1.45, "HSE06-D3(BJ)": -1.41, "rev-vdW-DF2": -1.26, "RPBE": -1.29, "ωB97M-V on a cluster": -1.39}, "agreement": "The slab's 3 methods with dispersion agree on the sign, and span 0.19 eV, or 13% of r²SCAN+rVV10's value. RPBE, without dispersion, has the same sign as r²SCAN+rVV10.", "zero_point_term_to_add_eV": {"r²SCAN+rVV10": -0.01}}, {"quantity": "reaction energy before anything leaves", "definition": "The energy of the path's end less that of the reactants apart.", "eV": {"r²SCAN+rVV10": -1.67, "HSE06-D3(BJ)": -1.67, "rev-vdW-DF2": -1.48, "RPBE": -1.18, "ωB97M-V on a cluster": -1.64}, "agreement": "The slab's 3 methods with dispersion agree on the sign, and span 0.19 eV, or 11% of r²SCAN+rVV10's value. RPBE, without dispersion, has the same sign as r²SCAN+rVV10.", "zero_point_term_to_add_eV": {"r²SCAN+rVV10": 0.0}}, {"quantity": "desorption energy of what leaves", "definition": "The energy of the products apart less that of the path's end. It includes the surface's relaxation afterwards, and no barrier to it was searched for.", "eV": {"r²SCAN+rVV10": 0.21, "HSE06-D3(BJ)": 0.26, "rev-vdW-DF2": 0.22, "RPBE": -0.12, "ωB97M-V on a cluster": 0.26}, "agreement": "The slab's 3 methods with dispersion agree on the sign, and span 0.05 eV, or 24% of r²SCAN+rVV10's value. RPBE, without dispersion, has the opposite sign to r²SCAN+rVV10.", "zero_point_term_to_add_eV": {"r²SCAN+rVV10": -0.01}}], "notes": ["A separate search over sites and conformers found no product of this equation alone that lies more than 0.05 eV below this path's."], "states": {"about": "All of these are r²SCAN+rVV10's, unless a key names another method. An atom's number is its place in the cell, and a bonded neighbour is any atom within about 1.3 times the sum of the covalent radii, which at a saddle can be a mere contact. Energies count from the surface before the step, with any arriving gas far away. Stiff vibrations are the harmonic ones above 1300 cm⁻¹, of the atoms around the reacting bonds alone. An atom's moment is that within its Voronoi cell. A slab's gap and edges are those of the whole thin slab at its k-points, surface states and underside included, so they aren't the material's own. Those points omit Γ, so they can overstate even the slab's gap, and serve only to compare states. Where a molecule has no bound empty level, its LUMO is a state of its box. The dipole is the whole cell's, and is positive where its positive end is on top. Bader's charges are left out where their basins were doubtful, and on a slab with covalent bonds between like atoms, where their signs can mislead. Hirshfeld's are on another scale, and are usually several times smaller. ", "in_order": [{"state": "the surface before the step", "is": "a minimum", "stiff_vibrations_per_cm": [2159], "bonded_neighbours_Å": {"Si49": "Si48 2.34, Si41 2.34, Si52 2.40"}, "hirshfeld_charges_e": {"Si49": 0.01}, "moments_muB": {"cell": 1.0, "Si49": 0.67}, "gap_eV": {"r²SCAN+rVV10": 1.12, "HSE06-D3(BJ)": 1.47}, "band_edges_from_the_vacuum_eV": {"r²SCAN+rVV10": {"highest_filled": -5.1, "lowest_empty": -3.97}, "HSE06-D3(BJ)": {"highest_filled": -5.29, "lowest_empty": -3.82}}, "dipole_e_Å": 0.03}, {"state": "the arriving gas", "is": "a molecule of CCl₄", "lengths_Å": {"Cl81–C80": 1.77}, "bonded_neighbours_Å": {"C80": "Cl84 1.77, Cl83 1.77, Cl81 1.77, Cl82 1.77", "Cl81": "C80 1.77"}, "hirshfeld_charges_e": {"C80": 0.11, "Cl81": -0.03}, "homo_lumo_gap_eV": {"r²SCAN+rVV10": 5.34, "HSE06-D3(BJ)": 6.58}}, {"state": "the adsorbed complex", "is": "a minimum off the path, the lowest that was found with the gas whole, which may lie at another site", "energy_eV": -0.36, "lengths_Å": {"Cl81–C80": 1.77, "Cl82–Si49": 3.75, "Cl84–Si49": 3.77}, "stiff_vibrations_per_cm": [2154], "bonded_neighbours_Å": {"Si49": "Si41 2.34, Si48 2.34, Si52 2.39", "C80": "Cl83 1.77, Cl81 1.77, Cl84 1.77, Cl82 1.77", "Cl81": "C80 1.77", "Cl82": "C80 1.77", "Cl84": "C80 1.77"}, "hirshfeld_charges_e": {"Si49": 0.0, "C80": 0.11, "Cl81": -0.01, "Cl82": 0.02, "Cl84": 0.02}, "moments_muB": {"cell": 1.0, "Si49": 0.63}, "gap_eV": {"r²SCAN+rVV10": 1.09, "HSE06-D3(BJ)": 1.45}, "dipole_e_Å": 0.1}, {"state": "the path's start", "is": "no minimum, but the point from which DFT's free relaxation began, as the potential's search placed it", "energy_eV": -0.24, "lengths_Å": {"Si49–Cl81": 3.8, "Cl81–C80": 1.78}}, {"state": "the path's end", "is": "a minimum", "energy_eV": -1.67, "lengths_Å": {"Si49–Cl81": 2.08, "Cl81–C80": 3.29}, "stiff_vibrations_per_cm": [2163], "bonded_neighbours_Å": {"Si49": "Cl81 2.08, Si48 2.35, Si41 2.35, Si52 2.41", "C80": "Cl83 1.70, Cl84 1.71, Cl82 1.71", "Cl81": "Si49 2.08"}, "hirshfeld_charges_e": {"Si49": 0.1, "C80": 0.02, "Cl81": -0.11}, "moments_muB": {"cell": 1.0, "C80": 0.67, "Cl83": 0.11}, "gap_eV": {"r²SCAN+rVV10": 1.67, "HSE06-D3(BJ)": 2.1}, "dipole_e_Å": -0.08}, {"state": "the surface after the step", "is": "a minimum", "lengths_Å": {"Si49–Cl81": 2.08}, "stiff_vibrations_per_cm": [2163], "bonded_neighbours_Å": {"Si49": "Cl81 2.08, Si48 2.35, Si41 2.35, Si52 2.41", "Cl81": "Si49 2.08"}, "hirshfeld_charges_e": {"Si49": 0.1, "Cl81": -0.12}, "gap_eV": {"r²SCAN+rVV10": 1.67, "HSE06-D3(BJ)": 2.1}, "band_edges_from_the_vacuum_eV": {"r²SCAN+rVV10": {"highest_filled": -5.45, "lowest_empty": -3.78}, "HSE06-D3(BJ)": {"highest_filled": -5.71, "lowest_empty": -3.61}}, "dipole_e_Å": -0.09}, {"state": "the leaving gas", "is": "a molecule of CCl₃", "bonded_neighbours_Å": {"C80": "Cl84 1.71, Cl83 1.71, Cl82 1.71"}, "hirshfeld_charges_e": {"C80": 0.02}, "moments_muB": {"molecule": 1.0, "C80": 0.68, "Cl82": 0.11, "Cl83": 0.11, "Cl84": 0.11}, "homo_lumo_gap_eV": {"r²SCAN+rVV10": 2.53, "HSE06-D3(BJ)": 3.22}}]}, "structures": {"about": "Positions in Å of the reacting groups and the atoms that hold them, with the vacuum along +z. The minima and saddles are r²SCAN+rVV10's. The slab is periodic in its plane, so two bonded atoms may be printed a cell apart.", "the path's start": "Si41 4.15 6.73 13.73; Si48 1.43 4.00 13.73; Si49 3.24 4.92 14.89; Si52 4.94 3.22 14.94; C80 1.60 7.54 19.53; Cl81 2.15 6.55 18.14; Cl82 1.83 9.25 19.15; Cl83 2.53 7.11 20.97; Cl84 -0.12 7.22 19.82", "the path's end": "Si41 4.16 6.73 13.71; Si48 1.42 4.00 13.70; Si49 3.23 4.92 14.90; Si52 4.93 3.22 14.93; C80 1.69 7.63 19.10; Cl81 2.68 5.45 16.84; Cl82 2.20 9.01 18.24; Cl83 2.70 7.06 20.35; Cl84 0.01 7.41 19.30"}, "run_times": ["search for the step's paths with the learned potential PET-MAD and D3(BJ) (84 atoms): 1,000 s on 16 vCPUs (AMD EPYC).", "starts for a second search with the learned potential PET-MAD and D3(BJ) (84 atoms): 183 s on 8 vCPUs (AMD EPYC).", "searches for saddles and their ends with a learned potential, and not DFT (84 atoms): 35 s on one shared H100.", "single points on a second search's paths with the learned potential PET-MAD and D3(BJ) (84 atoms): 31 s on 4 vCPUs (Intel Xeon).", "search for the lowest product with the learned potential PET-MAD and D3(BJ) (84 atoms): 88 s on 16 vCPUs (AMD EPYC).", "first guesses at the step's saddles with the learned potential PET-MAD and D3(BJ) (84 atoms): 266 s on 16 vCPUs (AMD EPYC).", "relaxations with a learned potential, and not DFT (80 atoms): 4 s on one shared H100.", "checks of the proposed structures with the learned potential PET-MAD and D3(BJ) (84 atoms): 36 s on 8 vCPUs (Intel Xeon).", "single points of a molecule or a capped cluster in HSE06-D3(BJ), ωB97M-V, r²SCAN+rVV10, in a triple-zeta basis, in PySCF, 6 runs (4 to 18 atoms): 44 to 814 s each on 8 vCPUs (AMD EPYC, Intel Xeon)."]}